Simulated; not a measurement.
{"formula": "K3NaTc2O8", "space_group": "C2/m", "property": "effective masses", "method": {"name": "r²SCAN without spin–orbit coupling or phonons, as the bare bands' conductivity masses, averaged over each edge's carriers at 300 K", "program": "The DFT code and BoltzTraP2 26.3.1"}, "notes": ["A carrier's mass is the harmonic mean over directions.", "The distance to the next band is the least at one k-point, among the states within 0.1 eV of the edge.", "The moments are held in their order, which a real crystal may have lost at 300 K. Another order, even of nearly the same energy, can halve or double a heavy mass.", "Values are capped at 50 mₑ. A heavier mass is only rough, and the interpolation's noise can make it far too light.", "The remaining notes are on the crystal's structure and ground state.", "r²SCAN can choose the wrong magnetic order, or give one to a crystal that really has none."], "caution": "Some of these results are doubtful; see the notes after them.", "values": {"electron_mass_mₑ": 7.1, "electron_masses_by_direction_mₑ": {"along b": 2.8, "along a": 15, "along c": "over 50"}, "electron_density_of_states_mass_mₑ": 6.1, "effective_density_of_conduction_states_at_300_K_per_cm3": 3.8e+20, "distance_to_the_next_conduction_band_of_its_spin_eV": 0.03, "hole_mass_mₑ": 5.4, "hole_masses_by_direction_mₑ": {"along b": 3.3, "along a": 4.0, "along c": "over 50"}, "hole_density_of_states_mass_mₑ": 4.4, "effective_density_of_valence_states_at_300_K_per_cm3": 2.3e+20, "distance_to_the_next_valence_band_of_its_spin_eV": 0.05}, "structure": {"cell": {"a": 10.298, "b": 5.955, "c": 7.616, "beta": 90.1}, "sites": [["K", "2a", 0, 0, 0], ["K", "4i", 0.3331, 0, 0.3519], ["Na", "2c", 0, 0, 0.5], ["Tc", "4i", 0.3341, 0, 0.7902], ["O", "4i", 0.1753, 0, 0.698], ["O", "4i", 0.319, 0, 0.0184], ["O", "8j", 0.0838, 0.2656, 0.3001]], "relaxed_in": "r²SCAN", "starting_structure": "a calculated one from the Alexandria database"}, "ground_state": {"method": "r²SCAN", "program": "dft", "energy_above_hull_meV_per_atom": 12, "magnetic_order": "antiferromagnetic", "kind_of_order_is_decided_in_this_method": false}, "notes_on_the_results": {"notes": ["Electrons: 2.84 mₑ along b, 14.6 along a and 4900 along c, with a harmonic mean of 7.12. Their density-of-states mass, with all bands and valleys, is 6.11 mₑ. At the edge's own wavevector, the next band of its spin lies 0.09 eV higher. Among the states within 0.1 eV of the edge, that vertical distance falls to about 0.03 eV.", "Holes: 3.33 mₑ along b, 3.98 along a and 4400 along c, with a harmonic mean of 5.43. Their density-of-states mass, with all bands and valleys, is 4.38 mₑ. At the edge's own wavevector, the next band of its spin lies 0.08 eV lower. Among the states within 0.1 eV of the edge, that vertical distance falls to about 0.05 eV.", "The gap of these bands, 0.15 eV, is well under HSE06's, 1.57, but HSE06 can overstate the gaps of such compounds, so either may be the nearer.", "The real crystal may be a metal, without these band edges.", "The magnetic cell is twice as large as the crystal's primitive cell. That folds the bands, so the next band can be the same one, brought from another wavevector.", "The remaining notes are on the crystal's structure and ground state.", "The crystal's relaxation began in space group P-3m1 with 14 atoms in the primitive cell, and didn't keep that symmetry.", "The magnetic order is undecided, since the lowest states are too close to rank with confidence.", "Without a U, the gap in r²SCAN of a compound with moments on an open d shell can be several times too narrow."], "on_the_method": {"known_error": "We have no test on magnets or on bands as narrow as its electrons' and holes', whose masses depend strongly on the functional, and whose real carriers often hop as small polarons."}}, "run_times": {"this_property": ["r²SCAN single point with band energies, 4 runs (28 atoms, 98 k-points, spin-polarised): from 31 s (bands at 39 k-points) to 1.8 min (bands at 162 k-points) on 16 vCPUs, summing to 4.8 min.", "BoltzTraP2, band interpolation and Boltzmann transport (28 atoms, 12 bands, 177 irreducible k-points): 3 s on 4 vCPUs (AMD EPYC).", "Together these used 78 vCPU-minutes."]}}